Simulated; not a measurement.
{"formula": "SrSnTeSe", "space_group": "Pmm2", "property": "spontaneous polarisation and its reversal", "method": {"name": "r²SCAN+rVV10, by the Berry phase along a path from a relaxed non-polar structure, at 0 K", "program": "The DFT code, with our own scripts for that structure, the path, the branch and the barrier", "known_error": "In our tests on 22 ferroelectric phases, the polarisation at 0 K was typically 28% from the one measured at finite temperature and usually too high, by half or more in all five with barriers under 5 meV per atom. At worst it was 6.6 times the measured one in SrBi₂Ta₂O₉ and 3.5 times in Sn₂P₂S₆, or 1.9 and 2.3 times other published values, which we took up only after seeing those misses. No measurement tests the barrier or the field."}, "notes": ["The polarisation is the change from the reference, a non-polar structure halfway to the reversed crystal, on the one branch that the Berry phase follows over 5 points of a path from there to the crystal, which are interpolated and not relaxed. It is the charge that this route carries, and one that moves other atoms, or turns whole molecules, can give another size or the opposite sign.", "The reference was relaxed with its symmetry held, and is given with its own axes, origin and order of sites.", "The shifts of the crystal's sites run from the reference to the crystal, and are measured from the mean of the Se atoms.", "The reference is the top of the path. Another route could be easier.", "The ideal field comes from the path's steepest slope of the energy against the polarisation, with the whole crystal turning over at once. Real crystals switch at far lower fields, by moving the walls between domains, if they don't break down first.", "References were sought only in the crystal's primitive cell. An antipolar order that needs a larger cell wasn't tried, and could lie far lower, even below the crystal.", "Where a cation has a lone pair, as Pb, Bi and Sn can, r²SCAN can greatly overstate the polar distortion, as it did in PbTiO₃ and Sn₂P₂S₆.", "Spin–orbit coupling, which the path leaves out, may narrow the gap along it, and if it closes the gap the polarisation doesn't hold.", "The remaining notes are on the crystal's structure and ground state.", "Without spin–orbit coupling, a narrow gap in r²SCAN+rVV10 of a compound of Sb, Te, Hg or Tl can be too wide as well as too narrow.", "With spin–orbit coupling a gap in r²SCAN+rVV10 is usually too narrow, so it needn't be nearer the real one than the gap without."], "caution": "Some of these results are doubtful; see the notes after them.", "structure": {"cell": {"a": 4.448, "b": 6.304, "c": 4.709}, "sites": [["Sr", "1a", 0, 0, 0], ["Sn", "1d", 0.5, 0.5, 0.4305], ["Te", "1c", 0.5, 0, 0.4968], ["Se", "1b", 0, 0.5, 0.0512]], "relaxed_in": "r²SCAN+rVV10", "starting_structure": "a calculated one from the Alexandria database"}, "values": {"spontaneous_polarisation_μC_per_cm2": 27.0, "switching_barrier_upper_bound_meV_per_atom": 29.5, "polar_well_depth_upper_bound_meV_per_atom": 29.5, "ideal_switching_field_upper_bound_MV_per_cm": 9.1, "its_components_along_the_axes_μC_per_cm2": {"c": -27.0}, "quanta_between_branches_μC_per_cm2": {"c": 57.1}, "shifts_along_the_polarisation_Å": {"Sr": 0.24, "Sn": 0.57, "Te": 0.26, "Se": 0.0}, "reference_band_gap_eV": 0.19, "reference_energy_above_the_crystal_meV_per_atom": 29.5, "reference_structure": {"space_group": "P4/mmm", "cell": {"a": 4.511, "c": 6.286}, "sites": [["Sr", "1a", 0, 0, 0], ["Sn", "1d", 0.5, 0.5, 0.5], ["Te", "1c", 0.5, 0.5, 0], ["Se", "1b", 0, 0, 0.5]]}}, "ground_state": {"method": "r²SCAN+rVV10", "program": "dft", "energy_above_hull_meV_per_atom": 112, "magnetic_order": "none"}, "notes_on_the_results": {"notes": ["Those differ slightly, which adds to the error of any difference between the runs, and can by itself fail a check.", "The path has a gap at every point that was calculated."]}, "run_times": {"this_property": ["r²SCAN+rVV10 relaxation, 2 runs (4 atoms): 6 s (144 k-points, 6 steps) and 8 s (280 k-points, 4 steps) on 4 vCPUs (AMD EPYC).", "r²SCAN+rVV10 single point with band energies, 3 runs (4 atoms, 200 k-points): from 4 s (bands at 8 k-points) to 7 s (bands at 182 k-points) on 4 vCPUs (AMD EPYC), summing to 17 s.", "r²SCAN+rVV10 single point with Berry-phase polarisation (4 atoms, 968 k-points): 28 s on 4 vCPUs (AMD EPYC).", "r²SCAN+rVV10 single point with Berry-phase polarisation, 4 runs (4 atoms, 968 k-points): 13 to 14 s each on 4 vCPUs (AMD EPYC), summing to 53 s.", "Together these used 7.5 vCPU-minutes."]}}